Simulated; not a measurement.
{"formula": "C8H16Br2CuN8O2", "space_group": "P2_1/c", "property": "orbital make-up of the electronic states", "method": {"name": "r²SCAN+rVV10, with Löwdin's projections of the states", "program": "our DFT code", "known_error": "In our tests on 61 crystals, our DFT code and VASP agreed within 0.05 eV on a centre and 1 point on a share nine times in ten, but another choice of orbitals often changes a share by 10 to 60% of itself, and typically moves a centre by 0.1 eV, or by 0.3 for an early metal's d and 0.7 for a metal's p."}, "notes": ["Our DFT code projects the states on free atoms' orbitals, made orthogonal by Löwdin's method, and our own script averages over energy, so counts and shares are approximate.", "A shell's centre is the mean energy of the middle 80% of its filled states, over all its element's atoms, and its marks are the means around their 10% and 90% points. Its count includes its share of the bonds, so a formally empty shell has one too.", "Energies are from the valence-band top, and states are counted down to −12 eV. A shell may have gaps between its marks, so its centre is a mean and needn't be a level. Weight in a distant band can pull a mark far out, and the centre too.", "The shares of the highest filled and the lowest empty state are means over any states that are degenerate with them. Those within 0.3 eV can differ, since a flatter band nearby can outweigh that state.", "The rest of the states lies in shells that aren't named, such as most elements' outer s, or in no orbital, as between the atoms. Most metals' empty p shells aren't projected on, so their neighbours' counts and shares take in part of that weight.", "These states are calculated without spin–orbit coupling, which would split Br 4p.", "The remaining notes are on the crystal's structure and ground state.", "Without a U, the gap in r²SCAN+rVV10 of a compound with moments on an open d shell can be several times too narrow.", "r²SCAN+rVV10 can choose the wrong magnetic order, or give one to a crystal that really has none."], "caution": "Some of these results are doubtful; see the notes after them.", "structure": {"cell": {"a": 10.743, "b": 8.287, "c": 8.877, "beta": 105.77}, "sites": [["Cu", "2a", 0, 0, 0], ["C", "4e", 0.1375, 0.0128, 0.3431], ["C", "4e", 0.2135, 0.5435, 0.1323], ["C", "4e", 0.3321, 0.6503, 0.1747], ["C", "4e", 0.4872, 0.2194, 0.4118], ["O", "4e", 0.4022, 0.6192, 0.0648], ["N", "4e", 0.0142, 0.6945, 0.7794], ["N", "4e", 0.0587, 0.5621, 0.7227], ["N", "4e", 0.0622, 0.702, 0.9284], ["N", "4e", 0.139, 0.5717, 0.9708], ["H", "4e", 0.1514, 0.5677, 0.2083], ["H", "4e", 0.1887, 0.1243, 0.3417], ["H", "4e", 0.2392, 0.0842, 0.6403], ["H", "4e", 0.3044, 0.7217, 0.6716], ["H", "4e", 0.3883, 0.6201, 0.2944], ["H", "4e", 0.4183, 0.1955, 0.2977], ["H", "4e", 0.442, 0.1907, 0.5043], ["H", "4e", 0.4852, 0.6526, 0.5816], ["Br", "4e", 0.2226, 0.0857, 0.0165]], "relaxed_in": "r²SCAN+rVV10", "starting_structure": "a measured one from the Crystallography Open Database"}, "values": {"filled_shells": {"Cu 3d": {"electrons_per_atom": 9.4, "centre_eV": -2.23, "lower_mark_eV": -4.0, "upper_mark_eV": -0.8}, "C 2p": {"electrons_per_atom": 2.7, "centre_eV": -5.67, "lower_mark_eV": -9.1, "upper_mark_eV": -2.8}, "O 2p": {"electrons_per_atom": 4.3, "centre_eV": -3.5, "lower_mark_eV": -7.4, "upper_mark_eV": -0.5}, "N 2p": {"electrons_per_atom": 2.8, "centre_eV": -5.1, "lower_mark_eV": -9.6, "upper_mark_eV": -2.4}, "H 1s": {"electrons_per_atom": 0.7, "centre_eV": -5.75, "lower_mark_eV": -10.4, "upper_mark_eV": -2.0}, "Br 4p": {"electrons_per_atom": 5.6, "centre_eV": -1.1, "lower_mark_eV": -2.9, "upper_mark_eV": -0.4}}, "shares_within_0.3_eV_of_the_valence_band_top_percent": {"Br 4p": 51, "Cu 3d": 24, "N 2p": 13, "O 2p": 3, "C 2p": 1, "H 1s": 1, "the rest": 7}, "shares_within_0.3_eV_of_the_conduction_band_bottom_percent": {"Cu 3d": 50, "Br 4p": 31, "N 2p": 10, "C 2p": 1, "the rest": 7}, "shares_of_the_highest_filled_state_percent": {"Br 4p": 52, "Cu 3d": 21, "N 2p": 12, "O 2p": 6, "C 2p": 2, "H 1s": 1, "the rest": 6}, "shares_of_the_lowest_empty_state_percent": {"Cu 3d": 50, "Br 4p": 32, "N 2p": 10, "C 2p": 1, "the rest": 7}, "other_spins_edge_below_the_valence_band_top_eV": 0.33, "other_spins_edge_above_the_conduction_band_bottom_eV": 2.02, "top_and_bottom_have_opposite_spins": true}, "ground_state": {"method": "r²SCAN+rVV10", "program": "our DFT code", "energy_above_hull_meV_per_atom": 323, "magnetic_order": "ferromagnetic", "kind_of_order_is_decided_in_this_method": false}, "notes_on_the_results": {"notes": ["What a shell has below the lowest energy that is counted, as in the 2s bands of N, O and F, is left out, so its count can be short. That limit may run through a band here, so the marks and centres of H 1s may depend on it.", "The remaining notes are on the crystal's structure and ground state.", "The magnetic order is undecided, since the lowest states are too close to rank with confidence."]}, "run_times": {"this_property": ["Our DFT code, r²SCAN+rVV10 single point with density of states (74 atoms, 3×3×3 k-mesh, 294-point k-mesh for the density of states, spin-polarised): 7.3 min on 16 vCPUs (Intel Xeon)."]}}